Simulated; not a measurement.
{"formula": "ZrSiO4", "space_group": "I4_1/amd", "property": "point defect", "of": {"defect": "Gd on Zr's site"}, "method": {"name": "r²SCAN supercell at one k-point, searched from several starting structures in PBEsol, relaxed in VASP, given its energies by single points in our DFT code, corrected for its size, and set against HSE06's band edges, with VASP's changes of energy in a larger supercell of 252 atoms, with the 4f electrons of Gd held in the core, as many as Gd³⁺ has, but only in VASP", "program": "VASP 6.6.1 for the supercells' structures, with our DFT code for their energies, our DFT code for the band edges and the permittivity, and pydefect 0.10.1 for the correction", "known_error": "This sort of defect wasn't checked systematically, but donors' levels deeper than 0.1 eV were 0.4 eV from measured ones on average, and anion vacancies' 0.6 eV; any level at which the 4f shell of Gd gains or loses an electron is missing, and so is any charge that needs one, and localised holes were up to 0.8 eV too deep; formation energies were 0.5 eV off for Schottky and Frenkel pairs, nearly all in halides, and a like calculation of neutral oxygen vacancies was 0.8 eV off; those tests had no larger supercell. All those tests but the oxygen vacancies' had VASP's energies for the supercells, and not our DFT code's. The cells weren't relaxed again in our DFT code, which would usually change the energies only slightly. A capture's relaxation and emission peak are more sensitive to that."}, "notes": ["Charges from +1 to −1 were calculated, in a supercell of 96 atoms whose images lie 11.1 Å apart. There, at one mean-value k-point, away from Γ, VASP relaxed ten defect structures with PBEsol, and then, with r²SCAN, the best at each charge that the defect held. A relaxation stops, often at its first step in the second functional, once it is predicted to gain under 4 meV more in the first or 8 meV in the second, and that gain is counted. One that runs out of steps may have up to 50 meV left. The size correction (after Kumagai and Oba) uses a static permittivity of 11.9 to 12.6 by axis.", "The remaining notes are on the crystal's structure and ground state.", "The gap in r²SCAN is typically 20 to 30% too narrow, by our tests."], "caution": "Some of these results are doubtful; see the notes after them.", "values": {"host_band_gap_eV": 6.45, "stable_charges": [0, -1], "further_charges_may_be_stable": true, "transition_levels": [{"charges": "0/-1", "above_valence_band_eV": 0.8, "below_conduction_band_eV": 5.64, "kind": "hole localised at the defect"}], "formation_energy_with_fermi_level_at_valence_band_top_eV": {"+1": 2.55, "0": 2.36, "-1": 3.16}, "formation_energy_with_fermi_level_in_mid_gap_eV": -0.07, "growth_for_these_energies": {"favours_the_defect": "most", "chemical_potentials_from_elements_at_0_K_eV": {"Gd": -7.97, "Zr": -9.03}, "in_equilibrium_with": ["O₂ gas at 1000 K and 1 bar", "solid Gd₂Si₂O₇ from the Materials Project"]}, "unpaired_electrons_outside_4f_shells": {"0": 1, "-1": 0}}, "structure": {"origin_choice": 2, "cell": {"a": 6.624, "c": 5.989}, "sites": [["Zr", "4a", 0, 0.75, 0.125], ["Si", "4b", 0, 0.25, 0.375], ["O", "16h", 0, 0.066, 0.1959]], "relaxed_in": "r²SCAN", "starting_structure": "a measured one from the Crystallography Open Database"}, "ground_state": {"method": "r²SCAN", "program": "our DFT code", "energy_above_hull_meV_per_atom": 0, "magnetic_order": "none"}, "notes_on_the_results": {"notes": ["Aligned by the mean electrostatic potential, HSE06's valence-band top lies 0.81 eV below r²SCAN's, and its conduction-band bottom 0.40 eV above r²SCAN's, whose gap is 5.23 eV with the supercell's settings. Unless it is said below, a deep level stays put while those edges move, so its depth changes by that edge's shift.", "The formation energies and levels are from single points in our DFT code with r²SCAN, at the same k-point, on the structures that VASP relaxed: the perfect cell's and the defect's at charges of +1 and −1. The elements' energies are our DFT code's too, as the chemical potentials are. The structures, the spins, the orbitals that decide which states count, the trapped hole's binding, the changes in the larger supercell and the relaxation that follows a capture are VASP's. So are r²SCAN's own gap and band edges above, and the energy by which the perfect crystal traps a carrier, which therefore compares only roughly with the energies here. In our DFT code, Gd's seven 4f electrons are in the valence, with their spins parallel to any others.", "With r²SCAN, VASP also relaxed the states that are stable or nearly so in a larger supercell, of 252 atoms whose images lie 14.5 Å apart, and corrected them likewise. That changed their energies by −0.03 eV at +1, −0.04 eV at 0 with the hole trapped and 0.00 eV at −1. The results include those changes, while the structures, the relaxation that follows a capture and any other state's energy are the first cell's. Counting from the valence-band top, the first cell alone gave (0/−1) at 0.76 eV.", "At the level (0/−1) the hole is localised on a single O (one with 1 Gd, 1 Si and 1 Zr neighbours). Its energy is taken from the orbital that it empties, in the distorted cell with that orbital filled, since r²SCAN would spread it out, and moves with the valence-band top from r²SCAN to HSE06. It isn't known whether the defect can turn positive, since no starting structure put a second hole into the first one's distortion.", "At a charge of −1, it has 8 O at 2.23 to 2.39 Å, where Zr had 8 O at 2.14 to 2.28 Å. At a charge of 0 the defect has the localised hole. 71% of its orbital is on one O. The O's bond to Si, of 1.60 Å, lengthens by 0.06 Å, its bond to Zr, of 2.19 Å, lengthens by 0.17 Å, and its bond to Gd, of 2.23 Å, lengthens by 0.10 Å.", "At a charge of +1 it or the atoms near it can rearrange, but the best such structure that was found misses being stable by 0.19 eV where it comes nearest: it has 8 O at 2.16 to 2.49 Å, where Zr had 8 O at 2.14 to 2.28 Å, and 2 O atoms have moved 0.7 to 0.9 Å off their sites.", "No figures are given for its capture of an electron at a charge of 0, since the larger supercell changed the energies of the two charges, but the atoms' relaxation between them was calculated only in the smaller one.", "In VASP the 4f electrons of Gd are held in the core, so any band edge, level or trapping that they would bring is left out.", "By this method a hole also traps itself in the perfect crystal, by 0.32 eV, so no more than the rest of its depth binds it to the defect.", "O₂ is taken as no richer than at 1000 K and 1 bar, and all else is at 0 K. With the Fermi level less than 3.29 eV below the conduction-band bottom its energy is below zero, so it would form until it had pushed the Fermi level back.", "Only the nearest neighbours are listed, so longer bonds may be left out. HSE06 often makes so wide a gap too narrow, by a few tenths of an eV or, in the widest, by over 2 eV, so levels may lie further from one edge or both than is given, and one just inside the true gap may be missed. The edges' error also passes into the formation energies of charged states, and of those with a shallow or localised carrier."]}, "run_times": {"this_property": ["Our DFT code, r²SCAN single point, 4 runs: from 5 s (12 atoms, 4×4×4 k-mesh) to 76 s (96 atoms, 1 k-point, spin-polarised, charged cell) on 4 vCPUs, summing to 3.5 min.", "Our DFT code, HSE06 single point with band energies (12 atoms, 45 k-points, bands at 5 k-points): 21 s on 16 vCPUs (AMD EPYC).", "Our DFT code, r²SCAN single point with band energies (12 atoms, 192 k-points, bands at 4 k-points): 8 s on 4 vCPUs (AMD EPYC).", "Our DFT code, r²SCAN DFPT Γ-point phonons, permittivity and Born charges with their ground state (12 atoms, 4×4×4 k-mesh, further k-points of its own for the field's response): 8 s on 16 vCPUs (AMD EPYC).", "pydefect, finite-size charge corrections, 19 runs: 2 to 4 s each on 4 vCPUs, summing to 43 s.", "Its runs, timed or not, include those on the perfect crystal, and any on an element, but not those behind its hull of competing phases."]}}